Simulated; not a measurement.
{"formula": "La11Pd4Zn9", "space_group": "Cmmm", "property": "plasma frequency and Fermi velocity", "method": {"name": "r²SCAN", "program": "The DFT code and BoltzTraP2 26.3.1", "known_error": "In our tests on 28 metals, its plasma frequencies missed the measured ones by 13% in the median and were mostly too high, most of all in the magnets Fe and FeSn, at 1.7 and 2.6 times the measured."}, "notes": ["BoltzTraP2 interpolated the bands from 1054 irreducible k-points. The sums over the Fermi surface are at 300 K, without spin–orbit coupling. The plasma frequency is Drude's, unscreened. All electrons are taken to have one mean free path λ, which isn't calculated. Correlations that make electrons heavier are left out."], "structure": {"cell": {"a": 14.304, "b": 21.789, "c": 3.847}, "sites": [["La", "2a", 0, 0, 0], ["La", "4g", 0.2963, 0, 0], ["La", "4i", 0, 0.1673, 0], ["La", "4i", 0, 0.3722, 0], ["La", "8p", 0.2333, 0.1765, 0], ["Pd", "8q", 0.1554, 0.3981, 0.5], ["Zn", "2c", 0.5, 0, 0.5], ["Zn", "8q", 0.0992, 0.268, 0.5], ["Zn", "8q", 0.1428, 0.0721, 0.5]], "relaxed_in": "r²SCAN", "starting_structure": "a calculated one from the Alexandria database"}, "values": {"plasma_frequency_eV": 2.44, "rms_fermi_velocity_1e5_m_per_s": 2.75, "resistivity_times_mean_free_path_1e-16_ohm_m2": 24.8, "lowest_plasma_frequency_eV": 1.7, "highest_plasma_frequency_eV": 3.26, "resistivity_times_mean_free_path_along_best_axis_1e-16_ohm_m2": 14.5, "resistivity_times_mean_free_path_along_worst_axis_1e-16_ohm_m2": 47.5}, "ground_state": {"method": "r²SCAN", "program": "dft", "energy_above_hull_meV_per_atom": 18, "magnetic_order": "none"}, "notes_on_the_results": {"notes": ["The plasma frequency is 3.26 eV along c, 2.07 along a and 1.70 along b, with a root mean square of 2.44. On their own k-mesh, these sums have 0.75 states per eV and atom at the Fermi level.", "The resistivity times λ is 14.5 × 10⁻¹⁶ Ω m² along c, 32.4 along a and 47.5 along b, with a harmonic mean of 24.8."]}, "run_times": {"this_property": ["r²SCAN single point with band energies, 10 runs (24 atoms, 90 k-points): from 34 s (bands at 33 k-points) to 2.7 min (bands at 527 k-points) on 16 vCPUs (Intel Xeon), summing to 19 min.", "BoltzTraP2, band interpolation and Boltzmann transport, 5 runs (24 atoms, 17 bands): from 3 s (33 irreducible k-points) to 12 s (1,054 irreducible k-points) on 4 vCPUs (AMD EPYC), summing to 26 s.", "Together these used 5.0 vCPU-hours."]}}